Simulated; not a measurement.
{"formula": "LaSc2Zn3", "space_group": "P4/mmm", "property": "optical response and colour of a metal", "method": {"name": "r²SCAN", "program": "dft", "known_error": "In our tests on 21 metals, its reflectance near 633 nm missed the measured one by 4 percentage points in the median, but by 19 to 28 in copper, TiN and AuAl₂, and in an earlier test by 38 in VN."}, "notes": ["The spectrum is that of independent particles, without local fields or spin–orbit coupling. The free electrons' damping isn't calculated, but taken as 0.1 eV. The transitions between bands are smeared by 0.1 eV, and their lifetimes, which would smooth peaks and dips, are left out.", "A reflectance is a flat surface's at normal incidence, and the colour is that of its mirror reflection in daylight. They and ε are means over polarisations. The film is free-standing and has that mean ε, and the sunlight is AM1.5G. The sphere is far smaller than the wavelength, and a value for a range is a mean over photon energy. The dip is the lowest clear local minimum from 390 to 750 nm, and its place is only rough.", "These are the figures of the magnetic order that is given, and can change much with that order. The plasma energy and colour can be far off if the moments are false. r²SCAN misplaces the f levels of La, so the transitions from or to them are unreliable.", "The lowest plasmon is taken as the first energy at which ε₁ rises through zero with an ε₂ under 2, or under 5 if that zero is sharp. The strongest peak of energy loss can lie far higher. Over 8 eV ε₁ often grazes zero, so the plasmon can be many eV wide, and another zero could have counted. Its energy hasn't been tested against measurement."], "caution": "The crystal's structure or ground state is in some doubt; see the notes after the results.", "values": {"unscreened_plasma_energy_of_free_electrons_eV": 3.41, "least_unscreened_plasma_energy_over_polarisations_eV": 2.38, "polarisation_of_plasmon_and_onset": "across c", "lowest_plasmon_eV": 12.44, "interband_onset_eV": null, "reflectance_percent": {"450 nm": 57, "550 nm": 53, "633 nm": 52, "650 nm": 52}, "permittivity_at_633_nm": {"ε1": 0.7, "ε2": 19}, "dip_in_reflectance": {"wavelength_nm": 650, "reflectance_percent": 52}, "interband_ε2": {"0.5 eV": 73, "0.75 eV": 27, "1 eV": 22, "1.25 eV": 23, "1.5 eV": 21, "2 eV": 19, "3 eV": 10, "5 eV": 6.7}, "colour_CIELAB": {"L*": 78, "a*": -1, "b*": -3, "C*": 3}, "sunlight_absorbed_by_an_opaque_piece_percent": 42, "daylight_through_a_10_nm_film_percent": 23, "width_of_hyperbolic_range_eV": 0.0, "absorption_of_a_small_sphere_in_water_um2_per_um3": {"400 to 700 nm": 17, "700 to 1350 nm": 6.5}, "mean_interband_ε2_from_800_to_2500_nm": 28}, "structure": {"cell": {"a": 3.434, "c": 10.601}, "sites": [["La", "1a", 0, 0, 0], ["Sc", "2g", 0, 0, 0.3471], ["Zn", "1d", 0.5, 0.5, 0.5], ["Zn", "2h", 0.5, 0.5, 0.2056]], "relaxed_in": "r²SCAN", "starting_structure": "a calculated one from the Alexandria database"}, "ground_state": {"method": "r²SCAN", "program": "dft", "energy_above_hull_meV_per_atom": 29, "magnetic_order": "ferromagnetic", "kind_of_order_is_decided_in_this_method": false}, "notes_on_the_results": {"notes": ["The free electrons' plasma energy is 3.41 eV (3.8 across c and 2.4 along c). The plasmon is given for light polarised across c, where the crystal conducts best. That polarisation's ε₁ first rises through zero at 1.83 eV, but with an ε₂ of 19 that is too damped to count as a plasmon. The lowest zero that is sharp, or has little loss, is the plasmon at 12.44 eV.", "Up to 8 eV, the mean ε₂ of the transitions between bands has a local peak of 9.5 at 6.0 eV. For light polarised across c, the ε₂ of the transitions between bands is already over 1 at 0.3 eV, the lowest energy that is looked at, so no onset is given. A clear window, in which it stays under 1 just above the plasmon, is looked for only where the plasmon lies under 5 eV.", "At 633 nm, depending on the polarisation, it reflects 53% across c and 50% along c, a contrast of 3 points.", "The absorption of a small sphere of it in water has no strong, clear peak between 0.5 and 5 eV, but rises to 61 μm² per μm³ by 5 eV. The sphere's plasmon needs ε₁ near −3.5 and a small ε₂.", "From 4.62 eV to 5.96 eV, ε₁ is negative for one polarisation and positive for another, and that is the widest of several such stretches. But to count as hyperbolic it has to be larger in size than ε₂ in both, and no such range is 0.05 eV wide. Within that stretch it comes nearest at 5.29 eV, where ε is −0.80 + 8.1i across c and 0.71 + 6.8i along c.", "The remaining notes are on the crystal's structure and ground state.", "The magnetic order is undecided, since the lowest states are too close to rank with confidence. DFT often gives a metal weak moments that the real one lacks, so this one's may not be real."]}, "run_times": {"this_property": ["r²SCAN single point with independent-particle optics (6 atoms, 726 k-points, 363-point k-mesh for the optics, 96 bands, k·p interpolation between the k-points, spin-polarised): 86 s on 4 vCPUs (AMD EPYC)."]}}